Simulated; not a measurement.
{"formula": "Ba6As3N", "space_group": "R-3", "property": "refractive index and optical absorption", "method": {"name": "r²SCAN+rVV10 by independent particles, moved to HSE06's gap, without excitons, local fields, phonons or spin–orbit coupling", "program": "dft", "known_error": "In our tests on 54 crystals with direct gaps over 1.2 eV, it missed the refractive index measured below the gap by 3% on average, while Abbe numbers were about a quarter too high, and absorption near the edge was often only half the measured."}, "notes": ["The onsets share the error of HSE06's gap. In our tests on 150 semiconductors to which it gave 1 to 4 eV, HSE06 missed the measured gap by 0.3 eV on average, and was up to about 1 eV too narrow in ionic ones."], "caution": "Some of these results are doubtful; see the notes after them.", "structure": {"cell": {"a": 13.621, "c": 14.175}, "sites": [["Ba", "18f", 0.036, 0.1954, 0.3978], ["Ba", "18f", 0.0349, 0.1916, 0.904], ["As", "18f", 0.0524, 0.2723, 0.1765], ["N", "3a", 0, 0, 0], ["N", "3b", 0, 0, 0.5]], "relaxed_in": "r²SCAN+rVV10", "starting_structure": "a calculated one from the Alexandria database"}, "values": {"refractive_index_at_long_wavelengths": 2.67, "electronic_permittivity": 7.15, "refractive_index_at_589_nm": 3.09, "refractive_index_at_589_nm_by_polarisation": {"across c": 3.1, "along c": 3.08}, "birefringence_at_long_wavelengths": 0.063, "birefringence_at_589_nm": 0.024, "abbe_number": null, "onset_of_direct_absorption_at_1_per_μm_eV": 1.68, "onset_above_band_gap_eV": 0.43, "onset_of_direct_absorption_at_10_per_μm_eV": 1.95, "direct_absorption_at_589_nm_per_μm": 8.3, "efficiency_of_an_ideal_solar_cell_0.5_μm_thick_by_direct_absorption_percent": 24.0}, "ground_state": {"method": "r²SCAN+rVV10", "program": "dft", "energy_above_hull_meV_per_atom": 90, "magnetic_order": "none"}, "notes_on_the_results": {"notes": ["Every transition is moved up by 0.44 eV, which makes the least direct gap 1.36 eV, as in HSE06. The band gap in HSE06 is 1.25 eV, and without phonons nothing is absorbed between the two.", "The transition across r²SCAN+rVV10's least direct gap, at Γ, is weak: its Kane energy 2|p|²/m is 0.03 eV, as a mean over polarisations (0.00 across c and 0.10 along c). The first transition at that point whose mean Kane energy is 1 eV or more lies 1.07 eV higher.", "Direct absorption that is under 1 per μm, but can still matter in a thick piece, begins at the least direct gap of 1.36 eV.", "Some polarisation reaches 1 per μm at 1.52 eV, and at 1.70 eV all of them do, a spread of 0.18 eV. By axis, it is first reached at 1.52 eV across c and 1.70 eV along c.", "Up to 8 eV, the mean ε₂, smoothed by 0.1 eV, has a peak of 9.5 at 3.3 eV.", "Light of 589 nm lies above the direct gap, so the index there is the real part of a complex one, which we haven't tested and which can change fast with the wavelength. The mean index rises by 0.2124 from 656 to 486 nm, for an Abbe number of 9.9, which doesn't count, since the crystal absorbs at or near those wavelengths.", "Sunlight (AM1.5G) offers 37.7 mA/cm² above the band gap of 1.25 eV, of which a film 500 nm thick on a mirror, with no reflection at its front, absorbs 27.6 by direct transitions. With only the radiative loss of a perfect absorber with that gap, a film's efficiency would be 24.0%.", "The remaining notes are on the crystal's structure and ground state.", "At its size, the gap in r²SCAN+rVV10 is typically 20 to 40% too narrow, by our tests, and can be under half the real one."]}, "run_times": {"this_property": ["HSE06 single point with band energies (20 atoms, 3×3×3 k-mesh, bands at 5 k-points): 49 s on 32 vCPUs (AMD EPYC).", "r²SCAN+rVV10 single point with independent-particle optics (20 atoms, 54 k-points, 298 bands, k·p interpolation between the k-points): 57 s on 16 vCPUs (AMD EPYC).", "r²SCAN+rVV10 single point with independent-particle optics (20 atoms, 54 k-points, 1 k-point for the optics, 95 empty bands): 30 s on 16 vCPUs (AMD EPYC).", "Together these used 49 vCPU-minutes."]}}